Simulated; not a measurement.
{"series": "Loss of a proton from Zr(IV) with 1 × oxalate, at a net charge of q", "what_changes": "the net charge q, by protons", "about": "These values are gathered from the members' own records, and the series may have further members that aren't given here. A pair of members is compared in the methods that have both. The methods disagree on it if two put it in opposite orders, each by more than any stated margin, and it's otherwise too close to tell if one is within that margin. Signs are counted likewise. A percentage is null where the mean size is within the margin. Agreement between methods doesn't show that they're right.", "quantities": [{"quantity": "pKa, with 12 outer waters", "methods_and_checks": ["Single points in def2-TZVPD and SMD water, with any CCSD(T) in a local approximation (DLPNO) and near its basis limit, on B3LYP-D4's structures and vibrations of the lowest forms that a learned potential proposed, at 25 °C. Any CCSD(T) has ωB97M-V's outer waters. All methods share their arrangements, which scatter by about 6 kJ/mol a solute, so small differences between members may be chance. Against 183 pKa values of complexes and oxoacids that were measured, or follow from measured constants, ωB97M-V's values with 12 outer waters were 1.6 powers of ten off on average (26% of their mean size), with a mean error of −0.3. The other methods' average misses were: PBE0-D3(BJ) 2.2, r²SCAN-D4 2.6, CCSD(T) 2.1 (on 81). Between like-charged cases that differ only in the ion or the ligand, the 1548 changes were off by 55% of their measured mean size, and 90% of the 1221 of a power of ten or more had the right sign. Within one oxidation state, the 563 changes were off by 80% of their measured mean size, and 85% of the 362 of a power of ten or more had the right sign. The check of ωB97M-V, whose marks were 2 powers of ten, 50% and 85%, was missed. "], "members": [{"member": "q = +2", "note": "[Zr(C₂O₄)(H₂O)₆]²⁺ ⇌ [Zr(C₂O₄)(OH)(H₂O)₄]⁺ + H₂O + H⁺.", "ωB97M-V": -0.4, "PBE0-D3(BJ)": -4.5, "r²SCAN-D4": -2.8, "CCSD(T)": -0.4}, {"member": "q = 0", "note": "[Zr(C₂O₄)(OH)₂(H₂O)₃] ⇌ [Zr(C₂O₄)(OH)₃(H₂O)]⁻ + H₂O + H⁺.", "ωB97M-V": 6.0, "PBE0-D3(BJ)": 3.1, "r²SCAN-D4": 4.2, "CCSD(T)": 6.5}], "agreement": {"margin": 0.5, "all methods": {"on_each_member's_sign": {"agree": 1, "disagree": 0, "too_close_to_tell": 1}, "on_each_pair's_order": {"agree": 1, "disagree": 0}}, "PBE0-D3(BJ) against ωB97M-V": {"on_each_member's_sign": {"agree": 1, "disagree": 0, "too_close_to_tell": 1}, "on_each_pair's_order": {"agree": 1, "disagree": 0}, "mean_difference": -3.5, "mean_absolute_difference_as_percent_of_the_mean_size": 109.4, "mean_absolute_difference_in_changes_between_members_as_percent_of_their_mean_size": 18.7}, "r²SCAN-D4 against ωB97M-V": {"on_each_member's_sign": {"agree": 1, "disagree": 0, "too_close_to_tell": 1}, "on_each_pair's_order": {"agree": 1, "disagree": 0}, "mean_difference": -2.1, "mean_absolute_difference_as_percent_of_the_mean_size": 65.6, "mean_absolute_difference_in_changes_between_members_as_percent_of_their_mean_size": 9.4}, "CCSD(T) against ωB97M-V": {"on_each_member's_sign": {"agree": 1, "disagree": 0, "too_close_to_tell": 1}, "on_each_pair's_order": {"agree": 1, "disagree": 0}, "mean_difference": 0.25, "mean_absolute_difference_as_percent_of_the_mean_size": 7.8, "mean_absolute_difference_in_changes_between_members_as_percent_of_their_mean_size": 7.8}}}, {"quantity": "pKa, with no outer waters", "methods_and_checks": ["Single points in def2-TZVPD and SMD water, with any CCSD(T) in a local approximation (DLPNO) and near its basis limit, on B3LYP-D4's structures and vibrations of the lowest forms that a learned potential proposed, at 25 °C. Each species' form was chosen by ωB97M-V, allowing for outer waters, and so needn't be its lowest without them, or in another method. Against 184 pKa values of complexes and oxoacids that were measured, or follow from measured constants, ωB97M-V's values with no outer waters were 3.7 powers of ten off on average (61% of their mean size), with a mean error of −1.6. The other methods' average misses were: PBE0-D3(BJ) 3.7, r²SCAN-D4 3.6, LC-ωPBE-D3(BJ) 3.8, CCSD(T) 4.3 (on 98). Between like-charged cases that differ only in the ion or the ligand, the 1583 changes were off by 91% of their measured mean size, and 87% of the 1256 of a power of ten or more had the right sign. Within one oxidation state, the 564 changes were off by 118% of their measured mean size, and 85% of the 363 of a power of ten or more had the right sign. The check of ωB97M-V, whose marks were 2 powers of ten, 50% and 85%, was missed. "], "members": [{"member": "q = +2", "note": "[Zr(C₂O₄)(H₂O)₆]²⁺ ⇌ [Zr(C₂O₄)(OH)(H₂O)₄]⁺ + H₂O + H⁺.", "ωB97M-V": -5.9, "PBE0-D3(BJ)": -4.6, "r²SCAN-D4": -4.5, "LC-ωPBE-D3(BJ)": -4.1, "CCSD(T)": -4.3}, {"member": "q = 0", "note": "[Zr(C₂O₄)(OH)₂(H₂O)₃] ⇌ [Zr(C₂O₄)(OH)₃(H₂O)]⁻ + H₂O + H⁺.", "ωB97M-V": 1.2, "PBE0-D3(BJ)": 2.9, "r²SCAN-D4": 2.8, "LC-ωPBE-D3(BJ)": 3.0, "CCSD(T)": 3.4}], "agreement": {"margin": 0.5, "all methods": {"on_each_member's_sign": {"agree": 2, "disagree": 0}, "on_each_pair's_order": {"agree": 1, "disagree": 0}}, "PBE0-D3(BJ) against ωB97M-V": {"on_each_member's_sign": {"agree": 2, "disagree": 0}, "on_each_pair's_order": {"agree": 1, "disagree": 0}, "mean_difference": 1.5, "mean_absolute_difference_as_percent_of_the_mean_size": 42.3, "mean_absolute_difference_in_changes_between_members_as_percent_of_their_mean_size": 5.6}, "r²SCAN-D4 against ωB97M-V": {"on_each_member's_sign": {"agree": 2, "disagree": 0}, "on_each_pair's_order": {"agree": 1, "disagree": 0}, "mean_difference": 1.5, "mean_absolute_difference_as_percent_of_the_mean_size": 42.3, "mean_absolute_difference_in_changes_between_members_as_percent_of_their_mean_size": 2.8}, "LC-ωPBE-D3(BJ) against ωB97M-V": {"on_each_member's_sign": {"agree": 2, "disagree": 0}, "on_each_pair's_order": {"agree": 1, "disagree": 0}, "mean_difference": 1.8, "mean_absolute_difference_as_percent_of_the_mean_size": 50.7, "mean_absolute_difference_in_changes_between_members_as_percent_of_their_mean_size": 0.0}, "CCSD(T) against ωB97M-V": {"on_each_member's_sign": {"agree": 2, "disagree": 0}, "on_each_pair's_order": {"agree": 1, "disagree": 0}, "mean_difference": 1.9, "mean_absolute_difference_as_percent_of_the_mean_size": 53.5, "mean_absolute_difference_in_changes_between_members_as_percent_of_their_mean_size": 8.5}}}]}